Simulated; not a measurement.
{"series": "A molecule breaks one of a surface atom's bonds (the etchant: CF₄; the proton's relay: none; the surface: α-cristobalite SiO₂(101) with 4.9 single silanols per nm²; the site: 1; the atom's end groups at first: F; the kind of bond: one to the solid; the earlier steps' gas: HF)", "what_changes": "the number of earlier steps on that atom", "about": "These values are gathered from the members' own records, and the series may have further members that aren't given here. A pair of members is compared in the methods that have both. The methods disagree on it if two put it in opposite orders, each by more than any stated margin, and it's otherwise too close to tell if one is within that margin. Signs are counted likewise. A percentage is null where the mean size is within the margin. Agreement between methods doesn't show that they're right.", "quantities": [{"quantity": "the barrier from the lowest earlier minimum on the surface to the saddle, in eV", "methods_and_checks": ["Plane-wave PAW DFT on slabs in VASP 6.6.1, with no zero-point terms. A learned potential proposed the structures, r²SCAN+rVV10 converged them, and any other method is a single point on those. Where 17 saddles from the same search were set against experiments, mostly for small molecules on silicon and metals, r²SCAN+rVV10's energy from the gas was off by 0.38 eV on average (70% of their mean size), and too low in 16. Against seven measured activation energies of eliminations from silanes, halodisilanes and germanes in the gas, r²SCAN+rVV10 with zero-point terms was off by 0.18 eV on average (8%), and missed our mark on the changes between like reactions (0.28 eV off, or about 100% of their mean size). On those molecules ωB97M-V (7%) and CCSD(T) (5%) met our marks. The highest step of one atom's removal didn't predict the measured activation energies of eight whole etches of Si and SiO₂, and missed our mark. Three of those, all by halogens or their atoms, had a stage for which no path to a stable product was found, and the other five were off by 0.8 eV on average (about 80%). These checks, and any counts of repeated searches, are from calculations in our DFT code, another code. The quickest 26 of 28 steps that were searched afresh in both codes had the same sort of outcome, though in one a search found only a part of the path. Their r²SCAN+rVV10 barriers and other energies differed by a mean 0.018 eV (under 2%), and by at most 0.05 eV but for two reaction energies (0.13 and 0.28 eV), whose searches probably found different products. The other 2 weren't compared. RPBE has no dispersion term, so can put a state that dispersion binds, as it does a large adsorbed molecule, far too high. The methods' agreement is therefore also counted without it. A value “on a cluster” is a hybrid's on the slab, corrected to the named method on a cluster that is cut from it, and so isn't independent of that hybrid's."], "members": [{"member": "0, (*O)₃SiF, bond to *O (a back bond)", "r²SCAN+rVV10": 3.33, "CCSD(T) on a cluster": 3.86, "HSE06-D3(BJ)": 3.71, "rev-vdW-DF2": 3.23, "RPBE": 3.73, "ωB97M-V on a cluster": 3.64}, {"member": "1, (*O)₂SiF₂, bond to *O (a back bond)", "r²SCAN+rVV10": 3.11, "HSE06-D3(BJ)": 3.48, "rev-vdW-DF2": 3.06, "RPBE": 3.54, "ωB97M-V on a cluster": 3.32}, {"member": "2, (*O)SiF₃, bond to *O (a back bond)", "r²SCAN+rVV10": 2.93, "HSE06-D3(BJ)": 3.3, "rev-vdW-DF2": 2.95, "RPBE": 3.66, "ωB97M-V on a cluster": 3.12}], "agreement": {"margin": 0.03, "all methods but CCSD(T) on a cluster and RPBE and ωB97M-V on a cluster": {"on_each_member's_sign": {"agree": 3, "disagree": 0}, "on_each_pair's_order": {"agree": 3, "disagree": 0}}, "all methods": {"on_each_member's_sign": {"agree": 3, "disagree": 0}, "on_each_pair's_order": {"agree": 2, "disagree": 1}}, "HSE06-D3(BJ) against r²SCAN+rVV10": {"on_each_member's_sign": {"agree": 3, "disagree": 0}, "on_each_pair's_order": {"agree": 3, "disagree": 0}, "mean_difference": 0.373, "mean_absolute_difference_as_percent_of_the_mean_size": 12.0, "mean_absolute_difference_in_changes_between_members_as_percent_of_their_mean_size": 2.5}, "rev-vdW-DF2 against r²SCAN+rVV10": {"on_each_member's_sign": {"agree": 3, "disagree": 0}, "on_each_pair's_order": {"agree": 3, "disagree": 0}, "mean_difference": -0.0433, "mean_absolute_difference_as_percent_of_the_mean_size": 1.8, "mean_absolute_difference_in_changes_between_members_as_percent_of_their_mean_size": 30.0}, "RPBE against r²SCAN+rVV10": {"on_each_member's_sign": {"agree": 3, "disagree": 0}, "on_each_pair's_order": {"agree": 2, "disagree": 1}, "mean_difference": 0.52, "mean_absolute_difference_as_percent_of_the_mean_size": 16.6, "mean_absolute_difference_in_changes_between_members_as_percent_of_their_mean_size": 82.5}, "ωB97M-V on a cluster against r²SCAN+rVV10": {"on_each_member's_sign": {"agree": 3, "disagree": 0}, "on_each_pair's_order": {"agree": 3, "disagree": 0}, "mean_difference": 0.237, "mean_absolute_difference_as_percent_of_the_mean_size": 7.6, "mean_absolute_difference_in_changes_between_members_as_percent_of_their_mean_size": 30.0}}}, {"quantity": "the largest rise on the whole way from the reactants to the products, any desorption included, in eV", "methods_and_checks": ["Plane-wave PAW DFT on slabs in VASP 6.6.1, with no zero-point terms. A learned potential proposed the structures, r²SCAN+rVV10 converged them, and any other method is a single point on those. Where 17 saddles from the same search were set against experiments, mostly for small molecules on silicon and metals, r²SCAN+rVV10's energy from the gas was off by 0.38 eV on average (70% of their mean size), and too low in 16. Against seven measured activation energies of eliminations from silanes, halodisilanes and germanes in the gas, r²SCAN+rVV10 with zero-point terms was off by 0.18 eV on average (8%), and missed our mark on the changes between like reactions (0.28 eV off, or about 100% of their mean size). On those molecules ωB97M-V (7%) and CCSD(T) (5%) met our marks. The highest step of one atom's removal didn't predict the measured activation energies of eight whole etches of Si and SiO₂, and missed our mark. Three of those, all by halogens or their atoms, had a stage for which no path to a stable product was found, and the other five were off by 0.8 eV on average (about 80%). These checks, and any counts of repeated searches, are from calculations in our DFT code, another code. The quickest 26 of 28 steps that were searched afresh in both codes had the same sort of outcome, though in one a search found only a part of the path. Their r²SCAN+rVV10 barriers and other energies differed by a mean 0.018 eV (under 2%), and by at most 0.05 eV but for two reaction energies (0.13 and 0.28 eV), whose searches probably found different products. The other 2 weren't compared. RPBE has no dispersion term, so can put a state that dispersion binds, as it does a large adsorbed molecule, far too high. The methods' agreement is therefore also counted without it. A value “on a cluster” is a hybrid's on the slab, corrected to the named method on a cluster that is cut from it, and so isn't independent of that hybrid's."], "members": [{"member": "0, (*O)₃SiF, bond to *O (a back bond)", "r²SCAN+rVV10": 3.33, "CCSD(T) on a cluster": 3.86, "HSE06-D3(BJ)": 3.71, "rev-vdW-DF2": 3.23, "RPBE": 3.86, "ωB97M-V on a cluster": 3.64}, {"member": "1, (*O)₂SiF₂, bond to *O (a back bond)", "r²SCAN+rVV10": 3.11, "HSE06-D3(BJ)": 3.48, "rev-vdW-DF2": 3.06, "RPBE": 3.73, "ωB97M-V on a cluster": 3.32}, {"member": "2, (*O)SiF₃, bond to *O (a back bond)", "r²SCAN+rVV10": 2.93, "HSE06-D3(BJ)": 3.3, "rev-vdW-DF2": 2.95, "RPBE": 3.92, "ωB97M-V on a cluster": 3.12}], "agreement": {"margin": 0.03, "all methods but CCSD(T) on a cluster and RPBE and ωB97M-V on a cluster": {"on_each_member's_sign": {"agree": 3, "disagree": 0}, "on_each_pair's_order": {"agree": 3, "disagree": 0}}, "all methods": {"on_each_member's_sign": {"agree": 3, "disagree": 0}, "on_each_pair's_order": {"agree": 1, "disagree": 2}}, "HSE06-D3(BJ) against r²SCAN+rVV10": {"on_each_member's_sign": {"agree": 3, "disagree": 0}, "on_each_pair's_order": {"agree": 3, "disagree": 0}, "mean_difference": 0.373, "mean_absolute_difference_as_percent_of_the_mean_size": 12.0, "mean_absolute_difference_in_changes_between_members_as_percent_of_their_mean_size": 2.5}, "rev-vdW-DF2 against r²SCAN+rVV10": {"on_each_member's_sign": {"agree": 3, "disagree": 0}, "on_each_pair's_order": {"agree": 3, "disagree": 0}, "mean_difference": -0.0433, "mean_absolute_difference_as_percent_of_the_mean_size": 1.8, "mean_absolute_difference_in_changes_between_members_as_percent_of_their_mean_size": 30.0}, "RPBE against r²SCAN+rVV10": {"on_each_member's_sign": {"agree": 3, "disagree": 0}, "on_each_pair's_order": {"agree": 1, "disagree": 2}, "mean_difference": 0.713, "mean_absolute_difference_as_percent_of_the_mean_size": 22.8, "mean_absolute_difference_in_changes_between_members_as_percent_of_their_mean_size": 115.0}, "ωB97M-V on a cluster against r²SCAN+rVV10": {"on_each_member's_sign": {"agree": 3, "disagree": 0}, "on_each_pair's_order": {"agree": 3, "disagree": 0}, "mean_difference": 0.237, "mean_absolute_difference_as_percent_of_the_mean_size": 7.6, "mean_absolute_difference_in_changes_between_members_as_percent_of_their_mean_size": 30.0}}}, {"quantity": "the saddle's energy from the gas, in eV", "methods_and_checks": ["Plane-wave PAW DFT on slabs in VASP 6.6.1, with no zero-point terms. A learned potential proposed the structures, r²SCAN+rVV10 converged them, and any other method is a single point on those. Where 17 saddles from the same search were set against experiments, mostly for small molecules on silicon and metals, r²SCAN+rVV10's energy from the gas was off by 0.38 eV on average (70% of their mean size), and too low in 16. Against seven measured activation energies of eliminations from silanes, halodisilanes and germanes in the gas, r²SCAN+rVV10 with zero-point terms was off by 0.18 eV on average (8%), and missed our mark on the changes between like reactions (0.28 eV off, or about 100% of their mean size). On those molecules ωB97M-V (7%) and CCSD(T) (5%) met our marks. The highest step of one atom's removal didn't predict the measured activation energies of eight whole etches of Si and SiO₂, and missed our mark. Three of those, all by halogens or their atoms, had a stage for which no path to a stable product was found, and the other five were off by 0.8 eV on average (about 80%). These checks, and any counts of repeated searches, are from calculations in our DFT code, another code. The quickest 26 of 28 steps that were searched afresh in both codes had the same sort of outcome, though in one a search found only a part of the path. Their r²SCAN+rVV10 barriers and other energies differed by a mean 0.018 eV (under 2%), and by at most 0.05 eV but for two reaction energies (0.13 and 0.28 eV), whose searches probably found different products. The other 2 weren't compared. RPBE has no dispersion term, so can put a state that dispersion binds, as it does a large adsorbed molecule, far too high. The methods' agreement is therefore also counted without it. A value “on a cluster” is a hybrid's on the slab, corrected to the named method on a cluster that is cut from it, and so isn't independent of that hybrid's."], "members": [{"member": "0, (*O)₃SiF, bond to *O (a back bond)", "r²SCAN+rVV10": 3.09, "CCSD(T) on a cluster": 3.69, "HSE06-D3(BJ)": 3.56, "rev-vdW-DF2": 3.06, "RPBE": 3.86, "ωB97M-V on a cluster": 3.46}, {"member": "1, (*O)₂SiF₂, bond to *O (a back bond)", "r²SCAN+rVV10": 2.85, "HSE06-D3(BJ)": 3.32, "rev-vdW-DF2": 2.87, "RPBE": 3.73, "ωB97M-V on a cluster": 3.14}, {"member": "2, (*O)SiF₃, bond to *O (a back bond)", "r²SCAN+rVV10": 2.68, "HSE06-D3(BJ)": 3.16, "rev-vdW-DF2": 2.8, "RPBE": 3.92, "ωB97M-V on a cluster": 2.94}], "agreement": {"margin": 0.03, "all methods but CCSD(T) on a cluster and RPBE and ωB97M-V on a cluster": {"on_each_member's_sign": {"agree": 3, "disagree": 0}, "on_each_pair's_order": {"agree": 3, "disagree": 0}}, "all methods": {"on_each_member's_sign": {"agree": 3, "disagree": 0}, "on_each_pair's_order": {"agree": 1, "disagree": 2}}, "HSE06-D3(BJ) against r²SCAN+rVV10": {"on_each_member's_sign": {"agree": 3, "disagree": 0}, "on_each_pair's_order": {"agree": 3, "disagree": 0}, "mean_difference": 0.473, "mean_absolute_difference_as_percent_of_the_mean_size": 16.5, "mean_absolute_difference_in_changes_between_members_as_percent_of_their_mean_size": 2.4}, "rev-vdW-DF2 against r²SCAN+rVV10": {"on_each_member's_sign": {"agree": 3, "disagree": 0}, "on_each_pair's_order": {"agree": 3, "disagree": 0}, "mean_difference": 0.0367, "mean_absolute_difference_as_percent_of_the_mean_size": 2.0, "mean_absolute_difference_in_changes_between_members_as_percent_of_their_mean_size": 36.6}, "RPBE against r²SCAN+rVV10": {"on_each_member's_sign": {"agree": 3, "disagree": 0}, "on_each_pair's_order": {"agree": 1, "disagree": 2}, "mean_difference": 0.963, "mean_absolute_difference_as_percent_of_the_mean_size": 33.5, "mean_absolute_difference_in_changes_between_members_as_percent_of_their_mean_size": 114.6}, "ωB97M-V on a cluster against r²SCAN+rVV10": {"on_each_member's_sign": {"agree": 3, "disagree": 0}, "on_each_pair's_order": {"agree": 3, "disagree": 0}, "mean_difference": 0.307, "mean_absolute_difference_as_percent_of_the_mean_size": 10.7, "mean_absolute_difference_in_changes_between_members_as_percent_of_their_mean_size": 26.8}}}, {"quantity": "the adsorption energy, in eV", "methods_and_checks": ["Plane-wave PAW DFT on slabs in VASP 6.6.1, with no zero-point terms. A learned potential proposed the structures, r²SCAN+rVV10 converged them, and any other method is a single point on those. Where 17 saddles from the same search were set against experiments, mostly for small molecules on silicon and metals, r²SCAN+rVV10's energy from the gas was off by 0.38 eV on average (70% of their mean size), and too low in 16. Against seven measured activation energies of eliminations from silanes, halodisilanes and germanes in the gas, r²SCAN+rVV10 with zero-point terms was off by 0.18 eV on average (8%), and missed our mark on the changes between like reactions (0.28 eV off, or about 100% of their mean size). On those molecules ωB97M-V (7%) and CCSD(T) (5%) met our marks. The highest step of one atom's removal didn't predict the measured activation energies of eight whole etches of Si and SiO₂, and missed our mark. Three of those, all by halogens or their atoms, had a stage for which no path to a stable product was found, and the other five were off by 0.8 eV on average (about 80%). These checks, and any counts of repeated searches, are from calculations in our DFT code, another code. The quickest 26 of 28 steps that were searched afresh in both codes had the same sort of outcome, though in one a search found only a part of the path. Their r²SCAN+rVV10 barriers and other energies differed by a mean 0.018 eV (under 2%), and by at most 0.05 eV but for two reaction energies (0.13 and 0.28 eV), whose searches probably found different products. The other 2 weren't compared. RPBE has no dispersion term, so can put a state that dispersion binds, as it does a large adsorbed molecule, far too high. The methods' agreement is therefore also counted without it. A value “on a cluster” is a hybrid's on the slab, corrected to the named method on a cluster that is cut from it, and so isn't independent of that hybrid's."], "members": [{"member": "0, (*O)₃SiF, bond to *O (a back bond)", "r²SCAN+rVV10": -0.24, "CCSD(T) on a cluster": -0.17, "HSE06-D3(BJ)": -0.15, "rev-vdW-DF2": -0.17, "RPBE": 0.13, "ωB97M-V on a cluster": -0.18}, {"member": "1, (*O)₂SiF₂, bond to *O (a back bond)", "r²SCAN+rVV10": -0.26, "HSE06-D3(BJ)": -0.15, "rev-vdW-DF2": -0.18, "RPBE": 0.19, "ωB97M-V on a cluster": -0.18}, {"member": "2, (*O)SiF₃, bond to *O (a back bond)", "r²SCAN+rVV10": -0.25, "HSE06-D3(BJ)": -0.15, "rev-vdW-DF2": -0.15, "RPBE": 0.25, "ωB97M-V on a cluster": -0.18}], "agreement": {"margin": 0.03, "all methods but CCSD(T) on a cluster and RPBE and ωB97M-V on a cluster": {"on_each_member's_sign": {"agree": 3, "disagree": 0}, "on_each_pair's_order": {"agree": 0, "disagree": 0, "too_close_to_tell": 3}}, "all methods": {"on_each_member's_sign": {"agree": 0, "disagree": 3}, "on_each_pair's_order": {"agree": 0, "disagree": 0, "too_close_to_tell": 3}}, "HSE06-D3(BJ) against r²SCAN+rVV10": {"on_each_member's_sign": {"agree": 3, "disagree": 0}, "on_each_pair's_order": {"agree": 0, "disagree": 0, "too_close_to_tell": 3}, "mean_difference": 0.1, "mean_absolute_difference_as_percent_of_the_mean_size": 40.0, "mean_absolute_difference_in_changes_between_members_as_percent_of_their_mean_size": null}, "rev-vdW-DF2 against r²SCAN+rVV10": {"on_each_member's_sign": {"agree": 3, "disagree": 0}, "on_each_pair's_order": {"agree": 0, "disagree": 0, "too_close_to_tell": 3}, "mean_difference": 0.0833, "mean_absolute_difference_as_percent_of_the_mean_size": 33.3, "mean_absolute_difference_in_changes_between_members_as_percent_of_their_mean_size": null}, "RPBE against r²SCAN+rVV10": {"on_each_member's_sign": {"agree": 0, "disagree": 3}, "on_each_pair's_order": {"agree": 0, "disagree": 0, "too_close_to_tell": 3}, "mean_difference": 0.44, "mean_absolute_difference_as_percent_of_the_mean_size": 176.0, "mean_absolute_difference_in_changes_between_members_as_percent_of_their_mean_size": null}, "ωB97M-V on a cluster against r²SCAN+rVV10": {"on_each_member's_sign": {"agree": 3, "disagree": 0}, "on_each_pair's_order": {"agree": 0, "disagree": 0, "too_close_to_tell": 3}, "mean_difference": 0.07, "mean_absolute_difference_as_percent_of_the_mean_size": 28.0, "mean_absolute_difference_in_changes_between_members_as_percent_of_their_mean_size": null}}}, {"quantity": "the reaction energy, in eV", "methods_and_checks": ["Plane-wave PAW DFT on slabs in VASP 6.6.1, with no zero-point terms. A learned potential proposed the structures, r²SCAN+rVV10 converged them, and any other method is a single point on those. Where 17 saddles from the same search were set against experiments, mostly for small molecules on silicon and metals, r²SCAN+rVV10's energy from the gas was off by 0.38 eV on average (70% of their mean size), and too low in 16. Against seven measured activation energies of eliminations from silanes, halodisilanes and germanes in the gas, r²SCAN+rVV10 with zero-point terms was off by 0.18 eV on average (8%), and missed our mark on the changes between like reactions (0.28 eV off, or about 100% of their mean size). On those molecules ωB97M-V (7%) and CCSD(T) (5%) met our marks. The highest step of one atom's removal didn't predict the measured activation energies of eight whole etches of Si and SiO₂, and missed our mark. Three of those, all by halogens or their atoms, had a stage for which no path to a stable product was found, and the other five were off by 0.8 eV on average (about 80%). These checks, and any counts of repeated searches, are from calculations in our DFT code, another code. The quickest 26 of 28 steps that were searched afresh in both codes had the same sort of outcome, though in one a search found only a part of the path. Their r²SCAN+rVV10 barriers and other energies differed by a mean 0.018 eV (under 2%), and by at most 0.05 eV but for two reaction energies (0.13 and 0.28 eV), whose searches probably found different products. The other 2 weren't compared. RPBE has no dispersion term, so can put a state that dispersion binds, as it does a large adsorbed molecule, far too high. The methods' agreement is therefore also counted without it. A value “on a cluster” is a hybrid's on the slab, corrected to the named method on a cluster that is cut from it, and so isn't independent of that hybrid's."], "members": [{"member": "0, (*O)₃SiF, bond to *O (a back bond)", "r²SCAN+rVV10": 0.28, "CCSD(T) on a cluster": 0.45, "HSE06-D3(BJ)": 0.53, "rev-vdW-DF2": 0.5, "RPBE": 1.42, "ωB97M-V on a cluster": 0.45}, {"member": "1, (*O)₂SiF₂, bond to *O (a back bond)", "note": "It's to the lowest product found. The path's own is +0.13 eV in r²SCAN+rVV10.", "r²SCAN+rVV10": -0.04, "HSE06-D3(BJ)": 0.25, "rev-vdW-DF2": 0.12, "RPBE": 0.98}, {"member": "2, (*O)SiF₃, bond to *O (a back bond)", "r²SCAN+rVV10": -0.06, "HSE06-D3(BJ)": 0.07, "rev-vdW-DF2": -0.1, "RPBE": -0.2, "ωB97M-V on a cluster": 0.03}], "agreement": {"margin": 0.03, "all methods but CCSD(T) on a cluster and RPBE and ωB97M-V on a cluster": {"on_each_member's_sign": {"agree": 1, "disagree": 2}, "on_each_pair's_order": {"agree": 2, "disagree": 0, "too_close_to_tell": 1}}, "all methods": {"on_each_member's_sign": {"agree": 1, "disagree": 2}, "on_each_pair's_order": {"agree": 2, "disagree": 0, "too_close_to_tell": 1}}, "HSE06-D3(BJ) against r²SCAN+rVV10": {"on_each_member's_sign": {"agree": 1, "disagree": 2}, "on_each_pair's_order": {"agree": 2, "disagree": 0, "too_close_to_tell": 1}, "mean_difference": 0.223, "mean_absolute_difference_as_percent_of_the_mean_size": 176.3, "mean_absolute_difference_in_changes_between_members_as_percent_of_their_mean_size": 47.1}, "rev-vdW-DF2 against r²SCAN+rVV10": {"on_each_member's_sign": {"agree": 2, "disagree": 1}, "on_each_pair's_order": {"agree": 2, "disagree": 0, "too_close_to_tell": 1}, "mean_difference": 0.113, "mean_absolute_difference_as_percent_of_the_mean_size": 110.5, "mean_absolute_difference_in_changes_between_members_as_percent_of_their_mean_size": 76.5}, "RPBE against r²SCAN+rVV10": {"on_each_member's_sign": {"agree": 2, "disagree": 1}, "on_each_pair's_order": {"agree": 2, "disagree": 0, "too_close_to_tell": 1}, "mean_difference": 0.673, "mean_absolute_difference_as_percent_of_the_mean_size": 605.3, "mean_absolute_difference_in_changes_between_members_as_percent_of_their_mean_size": 376.5}, "ωB97M-V on a cluster against r²SCAN+rVV10": {"on_each_member's_sign": {"agree": 1, "disagree": 0, "too_close_to_tell": 1}, "on_each_pair's_order": {"agree": 1, "disagree": 0}, "mean_difference": 0.13, "mean_absolute_difference_as_percent_of_the_mean_size": 76.5, "mean_absolute_difference_in_changes_between_members_as_percent_of_their_mean_size": 23.5}}}]}